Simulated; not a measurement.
{"formula": "FePd2Pt", "space_group": "P4/mmm", "property": "orbital make-up of the electronic states", "method": {"name": "r²SCAN, with Löwdin's projections of the states", "program": "our DFT code", "known_error": "In our tests on 61 crystals, our DFT code and VASP agreed within 0.05 eV on a centre and 1 point on a share nine times in ten, but another choice of orbitals often changes a share by 10 to 60% of itself, and typically moves a centre by 0.1 eV, or by 0.3 for an early metal's d and 0.7 for a metal's p."}, "notes": ["Our DFT code projects the states on free atoms' orbitals, made orthogonal by Löwdin's method, and our own script averages over energy, so counts and shares are approximate.", "A shell's centre is the mean energy of the middle 80% of its filled states, over all its element's atoms, and its marks are the means around their 10% and 90% points. Its count includes its share of the bonds, so a formally empty shell has one too.", "Energies are from the Fermi level, and states are counted down to −12 eV. A shell may have gaps between its marks, so its centre is a mean and needn't be a level. Weight in a distant band can pull a mark far out, and the centre too.", "Densities of states are of both spins, and are converged to about 5%, except beside narrow peaks and in dips. Those at the Fermi level are averaged over about 0.1 eV, so beside a steep edge they take in its tail.", "The rest of the states lies in shells that aren't named, such as most elements' outer s, or in no orbital, as between the atoms. Most metals' empty p shells aren't projected on, so their neighbours' counts and shares take in part of that weight.", "These states are calculated without spin–orbit coupling, which would split Pt 5d.", "The remaining notes are on the crystal's structure and ground state.", "r²SCAN puts the magnetic metals Cr, Fe and Co too low in energy beside many of their compounds, so one that has been made can seem unstable, most of all where that element is among its competing phases.", "r²SCAN can give a metal moments that are too large, or that the real one lacks, and can choose the wrong order."], "values": {"filled_shells": {"Fe 3d": {"electrons_per_atom": 6.3, "centre_eV": -4.14, "lower_mark_eV": -5.8, "upper_mark_eV": -1.4}, "Pd 4d": {"electrons_per_atom": 9.3, "centre_eV": -3.15, "lower_mark_eV": -5.5, "upper_mark_eV": -1.1}, "Pt 5d": {"electrons_per_atom": 9.1, "centre_eV": -3.32, "lower_mark_eV": -5.6, "upper_mark_eV": -1.0}}, "states_at_the_fermi_level_per_eV_per_atom": 0.62, "mean_states_per_eV_per_atom_in_ranges_from_the_fermi_level": {"−1.5 to 0 eV": 0.94, "−0.3 to 0 eV": 0.65, "0 to 0.3 eV": 0.64, "0 to 1.5 eV": 0.9}, "shares_at_the_fermi_level_percent": {"Pd 4d": 46, "Pt 5d": 22, "Fe 3d": 19, "the rest": 13}, "states_at_the_fermi_level_per_eV_per_atom_of_its_element": {"Fe 3d": 0.48, "Pd 4d": 0.56, "Pt 5d": 0.56}}, "structure": {"cell": {"a": 3.849, "c": 3.91}, "sites": [["Fe", "1a", 0, 0, 0], ["Pd", "2e", 0, 0.5, 0.5], ["Pt", "1c", 0.5, 0.5, 0]], "relaxed_in": "r²SCAN", "starting_structure": "a calculated one from the Alexandria database"}, "ground_state": {"method": "r²SCAN", "program": "our DFT code", "energy_above_hull_meV_per_atom": 3, "magnetic_order": "ferromagnetic"}, "notes_on_the_results": {"notes": ["Within 1.5 eV of the Fermi level the density of states, per eV and atom and averaged over about 0.1 eV, is highest (1.57) at the lower end of that range. Within 1.5 eV of the Fermi level it is lowest (0.32) at the upper end of that range."]}, "run_times": {"this_property": ["Our DFT code, r²SCAN single point with density of states (4 atoms, 9×9×9 k-mesh, 17×17×17 k-mesh for the density of states, spin-polarised): 49 s on 4 vCPUs (AMD EPYC)."]}}